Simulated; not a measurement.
{"formula": "Ce2WC2", "space_group": "P4_2/mnm", "property": "magnetic moments under pressure", "method": {"name": "r²SCAN, from cells of slightly less and more volume with the shape and atoms relaxed, at 0 K", "program": "dft", "known_error": "In our tests of r²SCAN on three strongly magnetic metals, the net moment's fall with pressure was within 12% of the measured one in two of them, but three times too small in YFe₂, and in 29 crystals whose d ln m/d ln V was 1 or more, another meta-GGA found no magnetic order in half, and typically differed by a factor of two in the rest."}, "notes": ["The values leave out spin–orbit coupling.", "The remaining notes are on the crystal's structure and ground state.", "r²SCAN leaves the 4f electron of trivalent Ce at the Fermi level, which can make an insulator a metal. A partly filled 4f shell has several states in r²SCAN, and a calculation can end in one that is up to 0.1 eV per atom above the lowest."], "caution": "The crystal's structure or ground state is in some doubt; see the notes after the results.", "values": {"log_moment_slope_with_log_volume": 5.99, "hydrostatic_bulk_modulus_GPa": 121}, "structure": {"cell": {"a": 5.656, "c": 10.497}, "sites": [["Ce", "8j", 0.1866, 0.1866, 0.3432], ["W", "4f", 0.1792, 0.1792, 0], ["C", "4c", 0, 0.5, 0], ["C", "4e", 0, 0, 0.1431]], "relaxed_in": "r²SCAN", "starting_structure": "a calculated one from the Materials Project"}, "ground_state": {"method": "r²SCAN", "program": "dft", "energy_above_hull_meV_per_atom": 0, "magnetic_order": "antiferromagnetic", "kind_of_order_is_decided_in_this_method": false}, "notes_on_the_results": {"notes": ["With 2% less and more volume (steps of 0.02 in ln V), and the shape and atoms relaxed, in the same magnetic order, the pressure changes by +2.47 and −2.37 GPa, which is a bulk modulus of 121 GPa. Each 1% of volume changes a by 0.28% and c by 0.44%.", "The integral of the spin density's size, which is 0.27 μB per atom, changes by −13.81% when squeezed and by +10.16% when stretched, so d ln m/d ln V is 5.99.", "The remaining notes are on the crystal's structure and ground state.", "The magnetic order is undecided, since the lowest states are too close to rank with confidence. DFT often gives a metal weak moments that the real one lacks, so this one's may not be real."]}, "run_times": {"this_property": ["r²SCAN relaxation in a fixed cell, 7 runs (20 atoms, 294 k-points, spin-polarised): from 3.7 min (2 steps) to 8.4 min (5 steps) on 16 vCPUs (AMD EPYC), summing to 44 min."]}}